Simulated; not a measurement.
{"reaction": "[MoCl(OH)₄(H₂O)]⁻ + H⁺ + e⁻ ⇌ [MoCl(OH)₃(H₂O)₂]⁻", "what": "Reduction of Mo(IV) with 1 × chloride, at a net charge of −1, to Mo(III), with a proton for each electron", "ligand": {"name": "chloride", "as_a_neutral_molecule": "HCl", "SMILES_without_its_movable_protons,_and_with_its_donors_numbered": "[Cl-:1]"}, "about": "An equilibrium in water at 25 °C and infinite dilution, of the sort that decides what wet etches, cleans and polishes dissolve and keep in solution. A complex here has one central atom, and is given in its lowest form found, with whatever number of bound waters that has. Ions and ligands are crossed to fill series, so many of these species would really precipitate, polymerise or react further, or form too slowly to be seen, and none of that is considered.", "series": ["Reduction of M(IV) with 1 × chloride, at a net charge of −1, to M(III), with a proton for each electron", "Reduction of Mo(IV) with 1 × L, at a net charge of −1, to Mo(III), with a proton for each electron", "Reduction of Mo(IV) with n × chloride, at a net charge of −1, to Mo(III), with a proton for each electron", "Reduction of Mo(IV) with 1 × chloride, at a net charge of q, to Mo(III), with a proton for each electron"], "method": {"solvent": "There are two models of the water, both inside a continuum. The fuller one gives each solute 12 explicit outer waters, beyond any that are bound to its centre. The other has no outer waters. The continuum has no hydrogen bonds, and hydrates small or highly charged ions too weakly, so without outer waters a reaction that neutralises charge is often too favourable by many powers of ten.", "structures": "The learned potential OrbMol-v2, with a cheap continuum and corrections from DFT, searched the number of bound waters, the donors, the protons' places, the shape and the conformation. The lowest forms were then relaxed in B3LYP-D4 by PySCF, in C-PCM water with SMD's radii, with def2-SVP on H to F, def2-TZVP on heavier atoms (less the main groups' f functions), and diffuse functions on N, chalcogens and halogens. They were ranked by their free energy in ωB97M-V, the main method, less 8 kJ/mol for each bound water, which is our estimate of its gain from outer waters. The lowest was given outer waters, as were any close second and any likely form with one or two more bound waters, which may last only among outer ones. The lowest of those was then taken, by that method and the potential's vibrations, or by DFT's own where those were in doubt. It's used in every method. The model with no outer waters uses the form from which that cluster was begun, which needn't be its own lowest. Except under its clusters, a species is described below as it is with no outer waters.", "outer_waters": "The learned potential searched about 250 arrangements of the outer waters on that form, and B3LYP-D4 relaxed the whole of the likeliest cluster in which the solute keeps its protons and ligands. Its vibrations are from one-sided differences of DFT's forces, less the potential's estimate of their anharmonic error. A solute X has the chemical potential of X(H₂O)₁₂, less that of (H₂O)₁₂ at a twelfth of the liquid's concentration. One minimum so stands for the liquid's many arrangements. Bound waters may come off as it relaxes, which leaves more than 12 outer ones, and those further ones are subtracted at water's own chemical potential. The solute's conformation isn't searched again among the waters, so it may keep an inner hydrogen bond that they would really open. A free ligand, or an ion with only water's ligands, usually has the mean of two or three independent searches. Any CCSD(T) value with outer waters is ωB97M-V's, plus what CCSD(T) changes in the reaction without them, in which each proton is for this counted as H₃O⁺ less H₂O. There is none if a species has another form among the waters.", "free_energies": "All methods share the terms for nuclear motion: a rigid rotor with B3LYP-D4's unscaled harmonic vibrations, from differences of its forces, with Grimme's free-rotor entropy for modes under about 100 cm⁻¹. Small imaginary wavenumbers, which waters' nearly free turns often give, count as real. The terms include the spin's multiplicity and the symmetry number, which for a complex and its clusters is that of its donors on the nearest ideal polyhedron, halved if it's chiral and its ligand isn't. A linear complex has the whole molecule's, if that is larger. Other forms, conformers and orbital degeneracy aren't counted. Solutes are at 1 mol/L, and water is the pure liquid.", "stand_ins": "So it searched again, with a closed-shell element standing in for the centre, for the forms and outer waters of [MoCl(OH)₄(H₂O)]⁻, and for the forms and outer waters of [MoCl(OH)₃(H₂O)₂]⁻. DFT relaxed both results with the real element, and the second was taken if it was clearly lower or a new form.", "energies": "Final energies are single points by PySCF, in the def2-TZVPD basis with density fitting, in SMD's continuum of water at 25 °C, with SMD18's radii for Br and I and at least 2 Å for each metal. Elements past Kr have def2's scalar-relativistic core potentials, and there is no other relativity, no spin–orbit coupling and no counterpoise correction. The second continuum is C-PCM, with 1.2 times the van der Waals radii (1.32 Å for H, and at least 2.4 Å for metals) and no surface tensions. The values in a vacuum are on the same structures. There most ions with two or more negative charges don't bind their last electrons, which only the basis holds in. Open shells are unrestricted. Several fillings of the centre's open shell were tried where its levels lie close.", "water": "With outer waters, a water molecule's chemical potential is the step from (H₂O)₁₂ to (H₂O)₁₃, by the means of about 16 searches of each. Without them, it's that of one molecule in the continuum, at 55.34 mol/L.", "electrons": "The electron is at the standard hydrogen electrode, with H₂ gas at 1 bar calculated in the same method.", "properties": "Charges, spins and Wiberg's bond orders are of ωB97M-V's orbitals in SMD, in intrinsic atomic orbitals that are built on the free atoms' Hartree–Fock orbitals. The frontier levels are that calculation's too, where the lowest empty one is often a diffuse state, and the dipole is about the centre of mass.", "tests": "Of 464 species that were searched again with twice the starts, 13 came out over 14 kJ/mol lower with outer waters, which is 2.5 powers of ten in a constant, and 13 as much higher. The largest fall was 25 kJ/mol. Of 925 searches of outer waters on ions that had several, 1 ended over 25 kJ/mol above their middle one, or the lower of two. Such a stray is left out, but wouldn't be noticed in a complex with a ligand, which nearly always has only one. In 189 reactions with no outer waters, ωB97M-V/def2-QZVPPD was 2.9 kJ/mol from the main method on average (4.2% of their free energies' mean size). In 189 reactions with no outer waters, ωB97M-V by Psi4 was 0.9 kJ/mol from the main method on average (1.3% of their free energies' mean size).", "runs": "The runs below include those on rival forms, whose warnings needn't apply to the forms that are used."}, "doubts": ["Some of these results are doubtful; see the notes after them."], "results": [{"model": "with 12 outer waters", "equation": "[MoCl(OH)₄(H₂O)]⁻ + H⁺ + e⁻ ⇌ [MoCl(OH)₃(H₂O)₂]⁻", "known_error": "Against 76 potentials that were measured, or follow from measured constants, ωB97M-V's values with 12 outer waters were 0.20 V off on average (34% of their mean size), with a mean error of +0.12. The other methods' average misses were: PBE0-D3(BJ) 0.19, r²SCAN-D4 0.31, CCSD(T) 0.08 (on 12). Between like-charged cases that differ only in the ion or the ligand, the 104 changes were off by 35% of their measured mean size, and 96% of the 83 of 0.2 V or more had the right sign. Within one oxidation state, the 46 changes were off by 14% of their measured mean size, and 100% of the 35 of 0.2 V or more had the right sign. The check of ωB97M-V, whose marks were 0.3 V, 50% and 85%, was passed. For the 6 with this case's charges, the mean error was +0.17, with a standard deviation of 0.39. For the 6 with this ligand, the mean error was +0.02, with a standard deviation of 0.19. Too few have this ion to give an error for those.", "scatter": "Independent searches of one solute's outer waters scatter by about 6 kJ/mol, which here is a standard deviation of about 0.08 in the value.", "standard potential against the hydrogen electrode, in V": {"ωB97M-V": -0.1, "PBE0-D3(BJ)": -0.11, "r²SCAN-D4": -0.42}, "agreement": "The 3 methods agree in sign, and span 0.32, or 320% of ωB97M-V's value. They share the structures and the model of the water, whose errors aren't in that spread."}, {"model": "with no outer waters", "equation": "[MoCl(OH)₄(H₂O)]⁻ + H⁺ + e⁻ ⇌ [MoCl(OH)₃(H₂O)₂]⁻", "known_error": "Against 76 potentials that were measured, or follow from measured constants, ωB97M-V's values with no outer waters were 0.47 V off on average (83% of their mean size), with a mean error of +0.43. The other methods' average misses were: PBE0-D3(BJ) 0.36, r²SCAN-D4 0.27, LC-ωPBE-D3(BJ) 0.44, CCSD(T) 0.29 (on 12). Between like-charged cases that differ only in the ion or the ligand, the 104 changes were off by 29% of their measured mean size, and 99% of the 83 of 0.2 V or more had the right sign. Within one oxidation state, the 46 changes were off by 18% of their measured mean size, and 100% of the 35 of 0.2 V or more had the right sign. The check of ωB97M-V, whose marks were 0.3 V, 50% and 85%, was missed. For the 6 with this case's charges, the mean error was +0.29, with a standard deviation of 0.45. For the 6 with this ligand, the mean error was +0.51, with a standard deviation of 0.38. Too few have this ion to give an error for those.", "standard potential against the hydrogen electrode, in V": {"ωB97M-V": -0.43, "PBE0-D3(BJ)": -0.55, "r²SCAN-D4": -0.82, "LC-ωPBE-D3(BJ)": -0.4}, "agreement": "The 4 methods agree in sign, and span 0.42, or 98% of ωB97M-V's value. They share the structures and the model of the water, whose errors aren't in that spread.", "in_another_continuum": {"ωB97M-V in C-PCM": -0.56}}], "change_per_unit_of_pH_V": -0.059, "free_energy's_parts_kJ_per_mol, with H₂ as the reductant": {"ωB97M-V energy in a vacuum": 115.1, "ωB97M-V SMD solvation": -92.1, "B3LYP-D4 nuclear motion, with spin and symmetry": 18.7, "total with no outer waters": 41.7, "ωB97M-V change to the model with outer waters": -32.4, "total with 12 outer waters": 9.3}, "species": [{"species": "[MoCl(OH)₄(H₂O)]⁻", "spin": "triplet", "spins_tried": ["triplet", "singlet"], "ωB97M-V_⟨S²⟩": 2.009, "coordination_number": 6, "shape": "distorted octahedral", "opposite_each_other": ["Cl and OH", "H₂O and OH", "OH and OH"], "bonds_to_the_centre": [{"donor": "Cl", "B3LYP-D4_lengths_Å": [2.505], "ωB97M-V_bond_orders": [0.45]}, {"donor": "OH", "B3LYP-D4_lengths_Å": [1.931, 1.97, 1.971, 2.032], "ωB97M-V_bond_orders": [0.82, 0.72, 0.71, 0.6]}, {"donor": "H₂O", "B3LYP-D4_lengths_Å": [2.349], "ωB97M-V_bond_orders": [0.21]}], "ωB97M-V_charges_e": {"Mo": 1.6, "Cl": -0.67, "OH, on average": -0.51, "H₂O": 0.12}, "ωB97M-V_spin_on_the_centre": 1.86, "most_positive_proton": {"on": "O", "ωB97M-V_charge_e": 0.427, "B3LYP-D4_bond_length_Å": 0.971}, "ωB97M-V_levels_eV": {"highest filled": -7.884, "lowest empty": 0.683}, "ωB97M-V_dipole_D": 7.32, "ωB97M-V_SMD_solvation_energy_kJ_per_mol": -311.2, "B3LYP-D4_zero_point_energy_kJ_per_mol": 203.3, "symmetry_number": 1, "searched": {"relaxations by the learned potential": 528, "constitutions ranked by DFT": 23, "forms that DFT began to relax": 27}, "other_forms": [{"form": "[MoCl(OH)₄]⁻", "spin": "triplet", "shape": "trigonal bipyramidal", "donors": {"Cl": 1, "OH": 4}, "free_energy_above_it_with_no_outer_waters_kJ_per_mol": {"ωB97M-V": -10.3, "PBE0-D3(BJ)": -17.4, "r²SCAN-D4": -10.9, "LC-ωPBE-D3(BJ)": -13.7}}, {"form": "[MoOCl(OH)₂(H₂O)]⁻", "spin": "singlet", "shape": "trigonal bipyramidal", "donors": {"Cl": 1, "H₂O": 1, "OH": 2, "O": 1}, "free_energy_above_it_with_no_outer_waters_kJ_per_mol": {"ωB97M-V": 12.5, "PBE0-D3(BJ)": 24.9, "r²SCAN-D4": 42.4, "LC-ωPBE-D3(BJ)": 30.4}}], "B3LYP-D4_harmonic_wavenumbers_cm⁻¹": "99 112 128 131 140 174 188 201 208 225 237 253 256 364 400 446 448 496 528 560 592 616 730 739 747 787 1559 3740 3749 3760 3762 3786 3829", "B3LYP-D4_atoms_Å": "Mo 0.000 0.000 0.000; Cl -1.654 -1.878 0.105; O 1.292 1.566 -0.086; O -1.425 1.231 -0.578; O 1.139 -0.903 1.331; O 0.695 -0.689 -1.664; O -0.788 0.869 2.035; H -0.698 0.258 2.784; H 0.796 -1.756 1.644; H 0.257 -1.505 -1.960; H 2.199 1.320 0.148; H -2.307 0.830 -0.643; H -1.724 1.129 2.016", "forms_compared_with_outer_waters": {"about": "Each is from its own search, and as DFT left it. Their free energies are by ωB97M-V and the learned potential's vibrations, and are unsure by about 10 kJ/mol. ", "forms": [{"form": "[MoCl(OH)₄(H₂O)]⁻", "spin": "triplet", "shape": "octahedral", "donors": {"Cl": 1, "OH": 4, "H₂O": 1}, "free_energy_kJ_per_mol": 0}, {"form": "[MoCl(OH)₄]⁻", "spin": "triplet", "shape": "trigonal bipyramidal", "donors": {"Cl": 1, "OH": 4}, "free_energy_kJ_per_mol": 17}]}, "its_clusters_with_outer_waters": [{"hydrogen_bonds_given_to_the_outer_waters": 6, "hydrogen_bonds_taken_from_them": 8, "ωB97M-V_charge_on_them_e": -0.25, "B3LYP-D4_bonds_to_the_centre_Å": {"Cl": [2.519], "OH": [1.928, 1.965, 1.994, 2.062], "H₂O": [2.25]}, "ωB97M-V_chemical_potential_less_that_with_no_outer_waters_kJ_per_mol": -14.7}], "the_first_cluster's_B3LYP-D4_atoms_Å": "Mo 0.000 0.000 0.000; Cl -1.309 -2.149 0.113; O 1.101 1.743 -0.013; O -1.064 0.680 -1.506; O 0.685 -0.291 1.850; O 1.423 -0.841 -0.992; O -1.708 0.970 1.097; H -1.795 0.868 2.076; H 0.274 -0.995 2.388; H 1.251 -1.713 -1.422; H 1.979 1.566 0.373; H -1.856 0.168 -1.777; H -1.913 1.916 0.887; O 3.292 0.550 1.661; H 3.468 1.128 2.417; H 2.411 0.150 1.854; O 1.416 3.161 -2.203; H 1.332 2.657 -1.334; H 2.102 3.829 -2.055; O 0.585 1.803 3.637; H 0.480 2.582 3.040; H 0.719 1.057 3.001; O -1.155 -1.976 3.376; H -1.479 -2.150 2.473; H -1.518 -1.093 3.604; O 0.365 3.738 1.649; H 0.649 3.024 1.014; H -0.572 3.876 1.406; O 0.349 -0.960 -4.470; H 0.990 -0.294 -4.110; H 0.614 -1.095 -5.392; O -3.289 -0.978 -2.104; H -2.874 -1.588 -1.462; H -3.171 -1.412 -2.963; O -1.863 0.697 3.816; H -1.018 1.205 3.940; H -2.548 1.163 4.317; O 0.996 -2.998 -2.720; H 0.766 -2.338 -3.420; H 1.848 -3.366 -2.997; O -1.387 3.268 -2.081; H -1.314 2.286 -1.921; H -0.447 3.522 -2.192; O -2.181 3.576 0.471; H -3.080 3.932 0.528; H -1.935 3.584 -0.495; O 2.171 0.627 -3.196; H 1.947 1.560 -2.987; H 1.988 0.142 -2.354"}, {"species": "[MoCl(OH)₃(H₂O)₂]⁻", "spin": "quartet", "spins_tried": ["quartet"], "ωB97M-V_⟨S²⟩": 3.76, "coordination_number": 6, "shape": "octahedral", "opposite_each_other": ["Cl and OH", "H₂O and OH", "H₂O and OH"], "bonds_to_the_centre": [{"donor": "Cl", "B3LYP-D4_lengths_Å": [2.54], "ωB97M-V_bond_orders": [0.43]}, {"donor": "OH", "B3LYP-D4_lengths_Å": [2.056, 2.057, 2.064], "ωB97M-V_bond_orders": [0.59, 0.58, 0.54]}, {"donor": "H₂O", "B3LYP-D4_lengths_Å": [2.269, 2.276], "ωB97M-V_bond_orders": [0.24, 0.24]}], "ωB97M-V_charges_e": {"Mo": 1.34, "Cl": -0.71, "OH, on average": -0.64, "H₂O, on average": 0.14}, "ωB97M-V_spin_on_the_centre": 2.79, "most_positive_proton": {"on": "O", "ωB97M-V_charge_e": 0.433, "B3LYP-D4_bond_length_Å": 0.972}, "ωB97M-V_levels_eV": {"highest filled": -7.079, "lowest empty": 0.626}, "ωB97M-V_dipole_D": 15.21, "ωB97M-V_SMD_solvation_energy_kJ_per_mol": -403.3, "B3LYP-D4_zero_point_energy_kJ_per_mol": 227.4, "symmetry_number": 1, "searched": {"relaxations by the learned potential": 264, "constitutions ranked by DFT": 8, "forms that DFT began to relax": 14}, "B3LYP-D4_harmonic_wavenumbers_cm⁻¹": "116i 87 105 112 124 133 144 152 163 170 171 184 194 197 236 303 312 408 425 461 470 513 557 586 675 707 719 1570 1576 3737 3739 3780 3782 3790 3811 3814", "B3LYP-D4_atoms_Å": "Mo 0.000 0.000 0.000; Cl 0.620 -2.117 1.259; O 1.961 0.584 -0.197; O 0.007 -0.839 -1.878; O -0.726 1.795 -0.714; O -0.060 0.990 2.049; O -2.156 -0.659 0.249; H -0.851 1.784 -1.674; H 2.029 1.437 -0.652; H -0.845 -1.244 -2.096; H -0.126 0.369 2.793; H -2.801 0.064 0.325; H -2.340 -1.254 0.995; H -0.774 1.636 2.183", "its_clusters_with_outer_waters": [{"hydrogen_bonds_given_to_the_outer_waters": 5, "hydrogen_bonds_taken_from_them": 8, "ωB97M-V_charge_on_them_e": -0.39, "B3LYP-D4_bonds_to_the_centre_Å": {"Cl": [2.555], "OH": [2.078, 2.086, 2.09], "H₂O": [2.204, 2.206]}, "ωB97M-V_chemical_potential_less_that_with_no_outer_waters_kJ_per_mol": -47.1}], "the_first_cluster's_B3LYP-D4_atoms_Å": "Mo 0.000 0.000 0.000; Cl 0.450 -2.515 0.025; O 1.888 0.393 -0.774; O -0.812 -0.047 -1.921; O -0.433 2.037 0.170; O 0.834 0.102 2.037; O -2.049 -0.330 0.746; H -0.610 2.420 -0.708; H 2.583 0.322 -0.102; H -1.771 -0.183 -1.876; H 0.800 -0.730 2.571; H -2.366 0.345 1.386; H -2.346 -1.241 1.012; H 0.547 0.846 2.636; O 2.217 2.583 -2.294; H 2.626 2.194 -3.097; H 2.115 1.801 -1.682; O 0.003 -1.793 -3.656; H -0.216 -1.440 -4.531; H -0.327 -1.095 -2.993; O 3.303 1.112 -4.466; H 2.718 1.138 -5.238; H 3.047 0.285 -3.976; O 0.782 -2.376 3.170; H -0.056 -2.585 3.614; H 0.667 -2.708 2.254; O -0.530 2.511 -2.813; H 0.442 2.633 -2.701; H -0.664 1.557 -2.574; O -2.260 2.070 2.054; H -1.634 2.203 1.275; H -2.975 2.714 1.946; O 2.615 -1.025 -2.930; H 2.361 -0.528 -2.100; H 1.760 -1.380 -3.259; O 0.096 2.210 3.548; H 0.579 2.825 2.946; H -0.830 2.254 3.223; O 1.337 3.520 1.456; H 1.124 4.450 1.289; H 0.685 2.994 0.898; O -2.560 -2.932 1.070; H -3.014 -3.084 0.203; H -1.617 -3.088 0.862; O -3.669 -3.202 -1.421; H -4.342 -3.893 -1.515; H -2.935 -3.474 -2.030; O -1.583 -3.935 -3.042; H -1.007 -3.171 -3.304; H -1.883 -4.323 -3.877"}], "notes_on_the_results": {"doubts": ["[MoCl(OH)₃(H₂O)₂]⁻: It has an imaginary wavenumber of 116i cm⁻¹, which was counted as real, so it may not be a minimum."]}, "run_times": ["a search by a learned potential (OrbMol-v2, with a cheap continuum), with single points and forces by B3LYP-D4 in C-PCM water in PySCF, 3 runs (13 to 14 atoms): 173 to 246 s each on 8 vCPUs (AMD EPYC, Intel Xeon).", "relaxation of the likeliest forms by B3LYP-D4 in C-PCM water, in PySCF, 7 runs (13 to 14 atoms): 103 to 544 s each on 8 vCPUs (AMD EPYC, Intel Xeon).", "a search by a learned potential (OrbMol-v2, with a cheap continuum and a closed-shell stand-in for the centre), with single points and forces by B3LYP-D4 in C-PCM water in PySCF, 3 runs (13 to 14 atoms): 162 to 217 s each on 8 vCPUs (AMD EPYC).", "a search by a learned potential (OrbMol-v2, with a cheap continuum), with single points by B3LYP-D4 in C-PCM water in PySCF (3 atoms): 18 s on 8 vCPUs (AMD EPYC).", "relaxation of the likeliest forms by B3LYP-D4 in C-PCM water, in PySCF (3 atoms): 17 s on 4 vCPUs (AMD EPYC).", "vibrations by B3LYP-D4 in C-PCM water, in PySCF, 3 runs (2 to 10 atoms): 5 to 164 s each on 4 vCPUs (AMD EPYC).", "def2-TZVPD single points in PySCF, in four functionals in SMD water, and in ωB97M-V also in C-PCM and a vacuum, 12 runs (2 to 14 atoms): 5 to 425 s each on 4 vCPUs (AMD EPYC).", "vibrations by B3LYP-D4 in C-PCM water, in PySCF, 3 runs (10 to 14 atoms): 95 to 213 s each on 16 vCPUs (AMD EPYC).", "a search of outer waters by a learned potential (OrbMol-v2, with a cheap continuum), 3 runs (46 to 50 atoms): 508 to 635 s each on 32 vCPUs (Intel Xeon).", "relaxation with outer waters by B3LYP-D4 in C-PCM water, in PySCF, 6 runs (46 to 50 atoms): 770 to 3,608 s each on 16 vCPUs (AMD EPYC).", "a search of outer waters by a learned potential (OrbMol-v2, with a cheap continuum), with a closed-shell stand-in for the centre, 3 runs (46 to 50 atoms): 633 to 1,239 s each on 32 vCPUs (AMD EPYC, Intel Xeon).", "def2-TZVPD single points in PySCF, in three functionals in SMD water, 3 runs (46 to 50 atoms): 931 to 1,816 s each on 16 vCPUs (AMD EPYC).", "vibrations with outer waters by B3LYP-D4 in C-PCM water, in PySCF, 6 runs (49 to 50 atoms): 1,523 to 1,776 s each on 32 vCPUs (AMD EPYC, Intel Xeon).", "relaxation by B3LYP-D4 in C-PCM water, in PySCF (2 atoms): 17 s on 4 vCPUs (AMD EPYC)."]}